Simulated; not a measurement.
{"formula": "In(SeO3)Cl", "space_group": "Pbca", "property": "effective masses", "method": {"name": "r²SCAN+rVV10 without spin–orbit coupling or phonons, as the bare bands' conductivity masses, averaged over each edge's carriers at 300 K", "program": "The DFT code and BoltzTraP2 26.3.1", "known_error": "We have no test on bands as narrow as its holes', whose masses depend strongly on the functional, and whose real carriers often hop as small polarons, while in our tests the electrons' masses of 12 semiconductors were 8% off HSE06's."}, "notes": ["The layers lie in the ac plane.", "A carrier's mass is the harmonic mean over directions.", "The distance to the next band is the least at one k-point, among the states within 0.1 eV of the edge.", "Values are capped at 50 mₑ. A heavier mass is only rough, and the interpolation's noise can make it far too light.", "The remaining notes are on the crystal's structure and ground state.", "The gap in r²SCAN+rVV10 is typically 20 to 30% too narrow, by our tests."], "values": {"electron_mass_mₑ": 1.4, "electron_masses_by_direction_mₑ": {"along c": 0.82, "along a": 1.5, "along b": 3.3}, "electron_mass_within_layers_mₑ": 1.1, "electron_density_of_states_mass_mₑ": 1.9, "effective_density_of_conduction_states_at_300_K_per_cm3": 6.6e+19, "conduction_bottom_at": "Γ", "distance_to_the_next_conduction_band_eV": 0.0, "hole_mass_mₑ": 6.6, "hole_masses_by_direction_mₑ": {"along a": 3.6, "along c": 6.1, "along b": "over 50"}, "hole_mass_within_layers_mₑ": 4.5, "hole_density_of_states_mass_mₑ": 8.8, "effective_density_of_valence_states_at_300_K_per_cm3": 6.6e+20, "valence_top_at": "Γ", "distance_to_the_next_valence_band_eV": 0.0}, "structure": {"cell": {"a": 7.052, "b": 16.077, "c": 7.061}, "sites": [["In", "8c", 0.0839, 0.1537, 0.2492], ["Se", "8c", 0.1692, 0.6585, 0.6848], ["Cl", "8c", 0.1675, 0.5426, 0.1914], ["O", "8c", -0.0246, 0.6513, 0.5457], ["O", "8c", 0.1365, 0.1562, 0.5451], ["O", "8c", 0.1657, 0.732, 0.219]], "relaxed_in": "r²SCAN+rVV10", "starting_structure": "a calculated one from the Materials Project"}, "ground_state": {"method": "r²SCAN+rVV10", "program": "dft", "energy_above_hull_meV_per_atom": 0, "magnetic_order": "none"}, "notes_on_the_results": {"notes": ["Holes, whose edge lies at Γ: 3.62 mₑ along a, 6.07 along c and 61 along b, with a harmonic mean of 6.56. Within the layers the mass runs from 3.62 mₑ along a to 6.07 along c, with a harmonic mean of 4.54. Their density-of-states mass, with all bands and valleys, is 8.83 mₑ. At the edge's own wavevector, the next band lies 0.01 eV lower. Among the states within 0.1 eV of the edge, that vertical distance falls to zero."]}, "run_times": {"this_property": ["r²SCAN+rVV10 single point with band energies, 7 runs (48 atoms, 18 k-points): from 12 s (bands at 1 k-point) to 4.6 min (bands at 320 k-points) on 16 vCPUs, summing to 12 min.", "BoltzTraP2, band interpolation and Boltzmann transport (48 atoms, 14 bands, 441 irreducible k-points): 8 s on 4 vCPUs (AMD EPYC).", "Together these used 3.2 vCPU-hours."]}}